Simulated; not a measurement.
{"material": "amorphous SiO₂/largely crystalline HfO₂ with an oxide layer of 75% Sr and 25% Pr", "family": "dipole layers between amorphous silica and largely crystalline hafnia", "design": {"dopant": "Sr", "codopant": "Pr", "share": 25}, "added_cations_1e14_per_cm2": {"Pr": 1.81, "Sr": 5.44}, "method": "Learned potentials made this structure. NEP89 quenched the two films, and PET-MAD relaxed them, and then, with every mass set to 25 u, melted the middle of the stack at 5000 K, held it at 3200 K for 4.5 ps, cooled it to 1400 K in 9 ps and then to 100 K, and relaxed it. r²SCAN in our DFT code at 500 eV (PAW, Γ point, dipole correction) then relaxed it for up to 12 steps, towards 0.12 eV/Å. Atoms tagged 0 stayed where the potentials put them, and those tagged 2 moved as one body. The undoped stacks' and crystalline oxides' values were calculated beforehand in our DFT code, with the same PAW files. A threshold shift is the vacuum step of a blank, which is the same stack with a layer of HfO₂, less this stack's. The learned potential is poor for open 4f shells, so it melted La in place of Pr, and only the DFT relaxation tells the two apart. There Pr is trivalent, with its 4f electrons held in the core, so their levels are left out of the gap.", "check_against_measurements": "This method missed its check: for six elements, differences between mean shifts were 0.32 V off, where 0.25 was allowed and predicting no change gives 0.44. That supports a large change's direction, and not its size. The other quantities are unchecked. No measured shift was compared for Pr. Measured with Sr alone, in other stacks: the most negative of five caps of unknown dose (Kirsch et al., Applied Physics Letters, 2008), whose shifts were 0.25 to 0.6 V in size (Sivasubramani et al., VLSI Symposium 2007).", "limits": "There is no silicon channel, gate metal or fixed charge, and the layer was put at the interface by hand. The potentials have no explicit long-range electrostatics. PET-MAD's energies favour large dipoles more than r²SCAN's do, so it probably exaggerates differences between layers. The slab's free faces can set its gap. The melt's height is fixed by an assumed volume for each oxide, which the added thickness mostly repeats.", "note": "This is one small glass. Its step scatters from glass to glass by 0.6 to 1.2 V, depending on the layer, so only the mean of many is a prediction. A state's shares are as our DFT code divides it among the atoms, and another division would give other shares.", "caution": "Some of these results are doubtful; see the notes after them.", "zero_of_the_shifts": "The blank only adds HfO₂ to HfO₂, which should shift nothing, yet its vacuum step lies 0.26 ± 0.05 V from that of the stack with no layer, for an unknown cause. So the zero of these shifts is unsure by about that much, and those from the blank were mostly more negative than the measured ones.", "threshold_shift_of_all_cells_V": {"mean": -0.888, "standard_error": 0.077, "cells": 127, "mean_from_the_stack_with_no_layer": -0.621}, "r2SCAN": {"vacuum_step_hafnia_less_silica_eV": -0.98, "slab_gap_eV": 4.073, "highest_filled_state_shares": {"Si": 0.03, "O": 0.95, "Hf": 0.0, "Sr": 0.01, "Pr": 0.0}, "lowest_empty_state_shares": {"Si": 0.04, "O": 0.59, "Hf": 0.22, "Sr": 0.11, "Pr": 0.04}, "threshold_shift_V": -0.853, "largest_force_left_eV_per_angstrom": 0.108, "dopants": {"Pr": {"effective_coordination_number": 5.59, "oxygen_bond_angstrom": 2.439, "share_of_its_oxygens_on_Si": 0.4, "share_of_its_oxygens_on_Hf": 0.6}, "Sr": {"effective_coordination_number": 5.21, "oxygen_bond_angstrom": 2.519, "share_of_its_oxygens_on_Si": 0.68, "share_of_its_oxygens_on_Hf": 0.32}}, "Si_O_Si_bridges": 43, "oxygens_on_one_Si": 10, "O_O_bonds": 0}, "structure_from_the_learned_potentials": {"cell_angstrom": [10.5, 10.5, 29.0], "elements": "Si O O O O Si O Si O O O O O O O O Si O O O O Si Si O Si Si Si Si O O O O O O O O O Si O O O Si Si O O O Si O Si Si Si Si O O Si O O O O O O O Si Si O O Si Si O Si O O Hf O O O Hf O O Hf O Hf Hf Hf O O O Hf Hf Hf O O O O O O O O O O O Hf O Hf Hf O O O Hf Hf O Hf O Hf O O O O O Hf Hf O O O O O Hf O O O O Hf Hf O Hf O O O O O O O Hf Hf O Sr O Sr O O Sr Pr O O Sr O Sr Pr O Sr O", "tags": "11111001100110100000000001110111011111111100100110011011011010110000000121211111112121121212121212212222112111111121222221222111221221112222122211111111111111111", "positions_angstrom": [[1.347, 6.539, 11.102], [5.191, 5.758, 11.653], [4.806, 10.274, 12.591], [4.218, 7.152, 13.916], [4.0, 0.2, 10.153], [8.188, 0.898, 6.683], [1.486, 5.811, 5.034], [3.788, 0.665, 11.686], [9.299, 7.654, 13.111], [5.612, 6.841, 7.03], [10.018, 4.666, 8.293], [5.825, 3.38, 13.515], [9.779, 5.407, 14.559], [2.063, 1.444, 7.654], [9.056, 9.186, 10.029], [3.98, 1.221, 5.705], [5.26, 0.381, 6.276], [0.76, 6.857, 7.349], [5.217, 0.581, 7.876], [10.128, 4.132, 5.787], [8.543, 2.496, 7.009], [6.962, 6.324, 7.829], [1.515, 7.2, 5.943], [6.756, 0.891, 5.871], [4.861, 9.972, 8.985], [3.976, 6.158, 12.699], [0.849, 1.013, 12.598], [6.405, 10.46, 12.915], [9.312, 0.175, 5.708], [1.274, 10.127, 9.825], [7.605, 6.635, 11.432], [7.152, 3.957, 11.286], [3.102, 7.544, 6.157], [0.637, 7.958, 10.954], [0.573, 1.135, 14.172], [0.878, 2.491, 11.992], [6.295, 9.428, 9.613], [10.381, 6.498, 13.536], [2.818, 6.727, 11.692], [10.415, 1.711, 9.105], [6.56, 5.571, 9.256], [7.117, 2.879, 12.588], [1.259, 4.335, 5.747], [4.125, 8.691, 8.291], [1.378, 5.678, 9.712], [7.865, 5.227, 6.963], [2.407, 1.551, 6.024], [6.987, 6.972, 14.044], [7.706, 7.599, 12.769], [0.943, 5.465, 8.17], [9.067, 4.085, 7.042], [7.802, 9.174, 8.999], [8.438, 3.006, 13.445], [0.387, 9.993, 7.573], [0.043, 9.437, 10.646], [6.881, 1.325, 12.104], [1.448, 0.438, 5.328], [10.33, 10.386, 11.956], [3.455, 4.628, 13.163], [7.754, 7.709, 8.262], [0.413, 5.667, 12.159], [8.077, 10.421, 8.028], [6.584, 5.491, 10.894], [4.196, 3.166, 13.302], [0.643, 8.482, 5.39], [5.111, 9.277, 5.951], [0.287, 9.986, 5.95], [4.492, 8.036, 6.835], [2.027, 2.975, 5.29], [0.948, 0.635, 8.574], [1.867, 4.512, 7.25], [4.046, 2.261, 11.938], [8.502, 9.726, 22.428], [0.903, 7.586, 18.045], [4.621, 9.719, 23.914], [6.247, 4.417, 18.273], [10.268, 0.896, 19.747], [8.938, 0.995, 18.211], [8.749, 2.719, 20.245], [2.164, 6.104, 18.696], [8.718, 4.467, 18.268], [4.654, 7.904, 19.772], [0.668, 0.964, 23.525], [1.978, 9.543, 17.704], [7.387, 0.977, 22.145], [6.16, 8.398, 18.558], [8.781, 7.839, 18.429], [5.919, 0.972, 23.538], [7.428, 6.137, 18.619], [3.259, 6.21, 22.434], [3.877, 9.773, 20.188], [1.812, 9.712, 23.952], [3.478, 4.503, 18.325], [4.622, 6.214, 23.915], [3.447, 6.196, 20.317], [1.814, 6.209, 23.952], [1.289, 1.051, 18.181], [7.067, 6.226, 23.966], [1.817, 2.711, 23.951], [8.746, 6.133, 20.31], [4.672, 4.469, 21.95], [0.67, 7.962, 23.529], [4.668, 0.967, 21.953], [0.669, 4.462, 23.528], [2.199, 2.806, 18.671], [3.846, 1.66, 18.093], [4.625, 2.721, 23.907], [5.932, 6.242, 19.991], [7.455, 2.713, 18.535], [10.2, 7.895, 19.831], [0.776, 6.138, 20.152], [4.762, 1.12, 19.806], [3.651, 9.796, 16.389], [10.058, 4.414, 19.811], [9.914, 0.976, 21.941], [3.444, 2.746, 20.327], [9.919, 7.971, 21.945], [4.672, 7.962, 21.956], [9.872, 9.726, 23.899], [5.918, 4.472, 23.54], [8.505, 6.225, 22.434], [3.404, 7.728, 18.213], [7.39, 7.974, 22.148], [7.068, 2.723, 23.96], [7.064, 9.723, 23.957], [8.785, 9.738, 20.257], [4.894, 4.465, 19.795], [6.31, 0.686, 18.568], [2.141, 0.962, 22.137], [9.873, 6.22, 23.907], [0.763, 2.696, 20.096], [8.503, 2.726, 22.429], [3.258, 9.713, 22.435], [0.819, 9.599, 19.66], [7.73, 9.696, 18.405], [0.782, 9.531, 16.242], [9.916, 4.474, 21.944], [2.145, 7.961, 22.144], [7.389, 4.479, 22.149], [2.141, 4.462, 22.139], [7.161, 2.43, 16.531], [9.875, 2.722, 23.901], [5.92, 7.969, 23.542], [3.257, 2.714, 22.43], [7.145, 6.519, 16.682], [1.066, 3.636, 14.099], [6.492, 0.153, 14.506], [7.555, 4.62, 15.248], [6.006, 2.726, 20.062], [1.072, 7.242, 14.263], [9.755, 7.659, 16.188], [5.044, 1.312, 16.131], [0.971, 4.424, 18.184], [2.347, 0.288, 12.335], [9.798, 3.352, 10.54], [7.208, 9.126, 12.457], [8.949, 0.857, 15.485], [5.833, 8.092, 15.763], [3.568, 2.479, 14.6], [2.37, 9.172, 14.325], [7.844, 9.411, 16.458]]}, "structure_after_r2SCAN": {"cell_angstrom": [10.5, 10.5, 29.0], "elements": "Si O O O O Si O Si O O O O O O O O Si O O O O Si Si O Si Si Si Si O O O O O O O O O Si O O O Si Si O O O Si O Si Si Si Si O O Si O O O O O O O Si Si O O Si Si O Si O O Hf O O O Hf O O Hf O Hf Hf Hf O O O Hf Hf Hf O O O O O O O O O O O Hf O Hf Hf O O O Hf Hf O Hf O Hf O O O O O Hf Hf O O O O O Hf O O O O Hf Hf O Hf O O O O O O O Hf Hf O Sr O Sr O O Sr Pr O O Sr O Sr Pr O Sr O", "tags": "11111001100110100000000001110111011111111100100110011011011010110000000121211111112121121212121212212222112111111121222221222111221221112222122211111111111111111", "positions_angstrom": [[1.454, 6.466, 11.049], [5.279, 5.546, 11.578], [4.861, 9.915, 12.471], [4.374, 6.858, 13.886], [3.958, 0.129, 10.131], [8.188, 0.898, 6.683], [1.486, 5.811, 5.034], [3.835, 0.426, 11.7], [9.403, 7.316, 13.085], [5.612, 6.841, 7.03], [10.018, 4.666, 8.293], [6.004, 3.052, 13.391], [9.925, 4.972, 14.356], [2.063, 1.444, 7.654], [9.11, 9.138, 10.016], [3.98, 1.221, 5.705], [5.26, 0.381, 6.276], [0.76, 6.857, 7.349], [5.217, 0.581, 7.876], [10.128, 4.132, 5.787], [8.543, 2.496, 7.009], [6.962, 6.324, 7.829], [1.515, 7.2, 5.943], [6.756, 0.891, 5.871], [4.861, 9.972, 8.985], [4.098, 5.895, 12.653], [0.975, 0.848, 12.67], [6.483, 10.029, 12.734], [9.312, 0.175, 5.708], [1.277, 10.114, 9.821], [7.798, 6.17, 11.37], [7.039, 3.598, 11.012], [3.102, 7.544, 6.157], [0.767, 7.912, 10.975], [0.721, 0.985, 14.245], [1.108, 2.329, 12.092], [6.308, 9.438, 9.61], [10.494, 6.112, 13.378], [2.912, 6.546, 11.717], [10.432, 1.712, 9.127], [6.531, 5.5, 9.186], [7.168, 2.526, 12.304], [1.259, 4.335, 5.747], [4.125, 8.691, 8.291], [1.546, 5.698, 9.627], [7.865, 5.227, 6.963], [2.407, 1.551, 6.024], [7.073, 6.55, 13.906], [7.822, 7.194, 12.668], [0.943, 5.465, 8.17], [9.067, 4.085, 7.042], [7.824, 9.171, 9.004], [8.581, 2.722, 12.972], [0.387, 9.993, 7.573], [0.096, 9.372, 10.658], [6.903, 0.936, 11.962], [1.448, 0.438, 5.328], [10.395, 10.272, 12.016], [3.619, 4.366, 13.144], [7.754, 7.709, 8.262], [0.46, 5.471, 11.915], [8.077, 10.421, 8.028], [6.629, 5.2, 10.778], [4.364, 2.914, 13.285], [0.643, 8.482, 5.39], [5.111, 9.277, 5.951], [0.287, 9.986, 5.95], [4.492, 8.036, 6.835], [2.027, 2.975, 5.29], [0.948, 0.635, 8.574], [1.867, 4.512, 7.25], [4.143, 1.996, 11.961], [8.916, 9.202, 22.171], [1.284, 7.085, 17.799], [5.035, 9.195, 23.657], [6.632, 3.886, 18.031], [10.651, 0.39, 19.49], [9.314, 0.485, 17.946], [9.15, 2.189, 19.98], [2.553, 5.587, 18.417], [9.111, 3.935, 18.002], [5.022, 7.395, 19.52], [1.082, 0.44, 23.268], [2.352, 9.038, 17.46], [7.801, 0.453, 21.888], [6.484, 8.0, 18.336], [9.133, 7.341, 18.227], [6.333, 0.448, 23.281], [7.83, 5.584, 18.38], [3.673, 5.686, 22.177], [4.246, 9.257, 19.942], [2.226, 9.188, 23.695], [3.871, 3.981, 18.061], [5.036, 5.689, 23.659], [3.83, 5.676, 20.046], [2.228, 5.685, 23.696], [1.671, 0.535, 17.95], [7.481, 5.701, 23.709], [2.231, 2.186, 23.695], [9.159, 5.6, 20.056], [5.086, 3.945, 21.694], [1.084, 7.438, 23.272], [5.082, 0.443, 21.696], [1.083, 3.938, 23.271], [2.581, 2.289, 18.428], [4.213, 1.128, 17.874], [5.039, 2.197, 23.65], [6.315, 5.746, 19.71], [7.822, 2.176, 18.299], [10.599, 7.374, 19.581], [1.18, 5.606, 19.878], [5.152, 0.604, 19.567], [4.031, 9.322, 16.145], [10.453, 3.895, 19.546], [10.328, 0.452, 21.684], [3.841, 2.231, 20.073], [10.333, 7.447, 21.688], [5.086, 7.438, 21.699], [10.286, 9.202, 23.642], [6.332, 3.948, 23.283], [8.919, 5.701, 22.177], [3.82, 7.191, 17.914], [7.804, 7.45, 21.891], [7.482, 2.199, 23.703], [7.478, 9.199, 23.7], [9.186, 9.244, 20.01], [5.278, 3.955, 19.541], [6.705, 0.21, 18.34], [2.555, 0.438, 21.88], [10.287, 5.696, 23.65], [1.161, 2.196, 19.845], [8.917, 2.202, 22.172], [3.672, 9.189, 22.178], [1.204, 9.085, 19.41], [8.105, 9.202, 18.185], [1.163, 9.037, 16.006], [10.33, 3.95, 21.688], [2.559, 7.436, 21.887], [7.803, 3.955, 21.893], [2.555, 3.937, 21.882], [7.459, 1.939, 16.273], [10.289, 2.198, 23.644], [6.334, 7.445, 23.286], [3.671, 2.19, 22.173], [7.471, 6.054, 16.507], [1.359, 3.36, 14.327], [6.643, -0.366, 14.33], [7.732, 4.191, 15.033], [6.395, 2.22, 19.826], [1.246, 6.758, 14.104], [10.031, 7.224, 15.992], [5.32, 0.893, 15.899], [1.356, 3.902, 17.88], [2.425, 0.036, 12.393], [9.967, 3.297, 10.73], [7.264, 8.684, 12.248], [9.114, 0.386, 15.248], [6.058, 7.702, 15.701], [3.811, 2.241, 14.626], [2.661, 8.66, 14.092], [8.147, 8.917, 16.239]]}, "notes_on_the_results": {"known_limit": "Where our DFT code holds a lanthanide's 4f shell in the core, it uses pslibrary's PAW files with an added f projector. That projector was set by agreement with VASP, so a repeat in VASP isn't wholly independent. "}, "run_times": ["melt and quench of 2 cells with the learned potential PET-MAD, 64 runs (161 atoms): 2,069 to 5,123 s each on 4 vCPUs (AMD EPYC, Intel Xeon).", "r²SCAN relaxation in our DFT code, 127 runs (161 atoms): 134 to 1,292 s each on 16 vCPUs (AMD EPYC, Intel Xeon).", "HSE06 single point in our DFT code, 4 runs (161 atoms): 418 to 782 s each on 16 vCPUs (AMD EPYC, Intel Xeon)."]}